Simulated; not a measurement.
{"formula": "YRhAg", "space_group": "P6_3/mmc", "property": "electric field gradients and quadrupole couplings", "method": {"name": "r²SCAN", "program": "dft", "known_error": "In our tests on 74 crystals, 83 quadrupole couplings of various elements lay typically 10% from the measured ones, and within 25% four times in five, though small ones can be far off."}, "notes": ["The gradients are for atoms at rest. Vzz is the tensor's principal value of largest size."], "caution": "Some of these results are doubtful; see the notes after them.", "structure": {"cell": {"a": 4.882, "c": 5.615}, "sites": [["Y", "2c", "1/3", "2/3", 0.25], ["Rh", "2d", "1/3", "2/3", 0.75], ["Ag", "2a", 0, 0, 0]], "relaxed_in": "r²SCAN", "starting_structure": "a calculated one from the Alexandria database"}, "values": {"sites": {"Y": {"Vzz_1e21_V_per_m2": 1.8, "asymmetry": 0.0}, "Rh": {"Vzz_1e21_V_per_m2": 6.64, "asymmetry": 0.0}, "Ag": {"Vzz_1e21_V_per_m2": -2.19, "asymmetry": 0.0, "Vzz_axis": "along c (towards a neighbouring Ag)"}}}, "ground_state": {"method": "r²SCAN", "program": "dft", "energy_above_hull_meV_per_atom": 101, "magnetic_order": "none"}, "notes_on_the_results": {"notes": ["By Löwdin's projections, Ag's d orbitals hold 9.79 electrons, and dxy + dx²−y² − (dxz + dyz)/2 − dz² is −0.01, with z along the axis of Vzz. These counts move charge from anions to cations, so they compare only between sites with like neighbours, and to about 0.03 electron. A positive imbalance makes Vzz more positive, but uneven p orbitals, which aren't counted, often outweigh it.", "At Y and Rh, a coarser mesh of k-points may change the gradient by up to a quarter, or by 0.04 × 10²¹ V/m² where it is small."]}, "run_times": {"this_property": ["r²SCAN single point with electric field gradients (6 atoms, 4,335 k-points): 10 s on 16 vCPUs (Intel Xeon).", "r²SCAN single point with electric field gradients (6 atoms, 2,028 k-points): 14 s on 4 vCPUs (AMD EPYC).", "r²SCAN single point (6 atoms, 900 k-points): 11 s on 4 vCPUs (AMD EPYC).", "Together these used 4.3 vCPU-minutes."]}}